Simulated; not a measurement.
{"material": "amorphous SiO₂/largely crystalline HfO₂ with an oxide layer of 75% Be and 25% Ca", "family": "dipole layers between amorphous silica and largely crystalline hafnia", "design": {"dopant": "Be", "codopant": "Ca", "share": 25}, "added_cations_1e14_per_cm2": {"Be": 5.44, "Ca": 1.81}, "method": "Learned potentials made this structure. NEP89 quenched the two films, and PET-MAD relaxed them, and then, with every mass set to 25 u, melted the middle of the stack at 5000 K, held it at 3200 K for 4.5 ps, cooled it to 1400 K in 9 ps and then to 100 K, and relaxed it. r²SCAN at 500 eV (PAW, Γ point, dipole correction) then relaxed it for up to 12 steps, towards 0.12 eV/Å. Atoms tagged 0 stayed where the potentials put them, and those tagged 2 moved as one body. The undoped stacks' and crystalline oxides' values were calculated beforehand in the DFT code, with the same PAW files. A threshold shift is the vacuum step of a blank, which is the same stack with a layer of HfO₂, less this stack's.", "check_against_measurements": "This method missed its check: for six elements, differences between mean shifts were 0.32 V off, where 0.25 was allowed and predicting no change gives 0.44. That supports a large change's direction, and not its size. The other quantities are unchecked. No measured shift was compared for Be. No measured shift was compared for Ca.", "limits": "There is no silicon channel, gate metal or fixed charge, and the layer was put at the interface by hand. The potentials have no explicit long-range electrostatics. PET-MAD's energies favour large dipoles more than r²SCAN's do, so it probably exaggerates differences between layers. The slab's free faces can set its gap. The melt's height is fixed by an assumed volume for each oxide, which the added thickness mostly repeats.", "note": "This is one small glass. Its step scatters from glass to glass by 0.6 to 1.2 V, depending on the layer, so only the mean of many is a prediction. A state's shares are as the DFT code divides it among the atoms, and another division would give other shares.", "zero_of_the_shifts": "The blank only adds HfO₂ to HfO₂, which should shift nothing, yet its vacuum step lies 0.26 ± 0.05 V from that of the stack with no layer, for an unknown cause. So the zero of these shifts is unsure by about that much, and those from the blank were mostly more negative than the measured ones. This layer's mean shift is negative from the blank and positive from the stack with no layer, so the calculation doesn't show which way it moves a threshold.", "threshold_shift_of_all_cells_V": {"mean": -0.222, "standard_error": 0.069, "cells": 128, "mean_from_the_stack_with_no_layer": 0.042}, "r2SCAN": {"vacuum_step_hafnia_less_silica_eV": -1.243, "slab_gap_eV": 4.363, "highest_filled_state_shares": {"Si": 0.0, "O": 0.93, "Hf": 0.04, "Be": 0.02, "Ca": 0.0}, "lowest_empty_state_shares": {"Si": 0.0, "O": 0.4, "Hf": 0.6, "Be": 0.0, "Ca": 0.0}, "threshold_shift_V": -0.357, "largest_force_left_eV_per_angstrom": 0.08, "dopants": {"Be": {"effective_coordination_number": 2.93, "oxygen_bond_angstrom": 1.546, "share_of_its_oxygens_on_Si": 0.5, "share_of_its_oxygens_on_Hf": 0.56}, "Ca": {"effective_coordination_number": 3.83, "oxygen_bond_angstrom": 2.329, "share_of_its_oxygens_on_Si": 1.0, "share_of_its_oxygens_on_Hf": 0.12}}, "Si_O_Si_bridges": 41, "oxygens_on_one_Si": 14, "O_O_bonds": 0}, "structure_from_the_learned_potentials": {"cell_angstrom": [10.5, 10.5, 28.0], "elements": "Si Si Si Si O Si O O O O O O O O Si O Si O O O O Si Si O Si O Si Si O Si O Si O O Si O O Si Si O Si O O O Si O Si O O O O O O O O Si O O O Si O O O O O O Si O O O Si O O O O Hf Hf Hf O O Hf O Hf O Hf O O Hf O O Hf Hf O O Hf Hf O O Hf Hf O O O O Hf O O Hf O Hf O O Hf O O O O O O O Hf O O O O Hf Hf O O O O O Hf Hf O O O O O O O O Hf Hf O O Be Be Be Ca O O Ca O O Be Be O O Be", "tags": "1011010101001010100110011001000000101001000111001101111100101101010111101222222221111221111221211111112211122121212122121112112122111222121222221111111111111111", "positions_angstrom": [[4.879, 9.984, 11.953], [0.029, 0.477, 6.295], [5.208, 2.623, 12.27], [1.272, 0.997, 9.923], [0.359, 4.674, 5.656], [9.04, 2.309, 10.908], [9.82, 3.483, 7.678], [7.772, 1.283, 11.052], [0.684, 6.24, 7.866], [6.478, 9.558, 11.467], [0.181, 1.954, 5.644], [3.672, 9.9, 7.947], [10.119, 7.381, 10.237], [10.15, 7.222, 5.667], [4.534, 3.964, 9.599], [7.643, 7.976, 5.745], [10.309, 6.121, 9.224], [6.54, 6.491, 7.543], [8.519, 3.264, 5.375], [6.085, 0.035, 9.093], [9.093, 8.212, 13.484], [5.299, 6.483, 8.555], [2.772, 0.63, 7.346], [6.57, 3.075, 13.045], [7.155, 0.003, 10.318], [7.267, 3.893, 7.597], [9.726, 9.904, 8.816], [1.94, 5.359, 10.748], [4.418, 3.445, 8.046], [9.18, 8.419, 6.172], [9.658, 9.838, 5.496], [4.358, 3.107, 6.476], [4.987, 6.878, 5.464], [2.139, 1.494, 8.574], [1.707, 5.518, 13.805], [1.559, 10.446, 6.504], [0.591, 9.318, 14.94], [0.732, 6.16, 6.236], [6.57, 6.749, 5.955], [5.237, 8.006, 9.144], [3.713, 6.039, 6.127], [9.44, 8.628, 7.791], [3.912, 6.239, 7.731], [5.217, 2.945, 10.648], [4.723, 9.553, 9.133], [2.139, 6.933, 10.682], [8.556, 4.02, 8.552], [9.779, 0.637, 7.74], [5.016, 1.022, 12.404], [8.306, 7.422, 15.863], [2.232, 6.563, 5.734], [10.287, 1.734, 10.087], [5.464, 5.332, 9.657], [6.518, 7.751, 13.774], [8.327, 3.423, 10.003], [7.808, 8.286, 14.565], [7.074, 5.351, 5.304], [8.817, 5.601, 8.875], [9.513, 2.816, 12.377], [9.993, 3.36, 6.067], [0.548, 4.912, 10.029], [2.025, 1.244, 11.272], [3.708, 4.437, 5.779], [0.68, 9.949, 9.564], [3.584, 1.677, 6.387], [3.928, 3.377, 12.935], [7.146, 3.866, 5.973], [3.083, 4.393, 10.156], [4.046, 9.858, 10.559], [8.499, 9.694, 9.872], [0.274, 8.358, 13.686], [5.812, 2.971, 5.742], [0.768, 0.461, 18.896], [0.722, 6.596, 22.643], [7.726, 6.596, 22.636], [4.225, 10.477, 21.165], [5.974, 2.642, 22.266], [7.725, 10.479, 21.167], [5.975, 4.112, 20.873], [9.477, 6.641, 20.68], [9.474, 2.641, 22.272], [6.004, 8.113, 17.045], [4.232, 9.207, 17.211], [7.475, 2.679, 18.233], [0.758, 9.694, 16.908], [5.976, 6.64, 20.68], [9.475, 4.112, 20.882], [4.097, 4.231, 17.184], [4.418, 2.63, 18.399], [1.246, 4.241, 14.678], [8.344, 3.387, 13.925], [7.725, 5.227, 21.163], [7.721, 3.789, 22.693], [0.799, 5.786, 19.006], [0.725, 5.229, 21.168], [6.039, 6.75, 18.536], [4.147, 0.171, 19.022], [7.822, 5.305, 19.063], [0.297, 3.82, 16.496], [2.572, 1.525, 18.439], [3.296, 5.792, 14.142], [2.204, 3.184, 17.234], [2.471, 1.392, 20.683], [2.474, 9.365, 20.882], [9.317, 1.466, 18.565], [8.507, 5.237, 14.279], [7.639, 9.73, 15.211], [0.723, 10.479, 21.169], [5.976, 1.389, 20.683], [7.678, 9.333, 17.212], [2.471, 6.643, 20.685], [10.3, 3.07, 18.239], [4.225, 5.228, 21.164], [6.066, 5.002, 17.423], [4.226, 6.594, 22.638], [4.352, 9.039, 13.066], [9.474, 9.364, 20.877], [4.226, 3.787, 22.691], [5.905, 0.085, 17.076], [5.976, 9.361, 20.876], [5.947, 1.351, 18.582], [7.668, 0.138, 19.03], [2.598, 0.318, 16.872], [0.724, 1.347, 22.643], [10.192, 8.268, 17.79], [9.467, 6.611, 18.512], [2.474, 2.641, 22.268], [4.318, 7.926, 18.799], [7.723, 9.038, 22.693], [0.722, 9.039, 22.694], [9.653, 5.457, 16.762], [2.997, 5.94, 16.739], [2.58, 6.771, 18.583], [2.473, 7.892, 22.27], [4.225, 9.036, 22.692], [0.725, 3.789, 22.696], [4.666, 3.884, 15.405], [7.725, 1.346, 22.642], [4.114, 5.415, 19.048], [4.224, 1.345, 22.637], [2.475, 4.114, 20.879], [9.474, 1.392, 20.686], [5.975, 7.89, 22.266], [9.474, 7.89, 22.266], [2.264, 8.421, 17.495], [0.828, 6.836, 14.081], [5.043, 8.248, 14.132], [8.808, 6.009, 15.562], [3.457, 6.709, 15.456], [1.667, 2.556, 12.886], [4.106, 8.075, 15.416], [1.638, 4.888, 12.303], [8.152, 7.782, 11.479], [9.407, 0.198, 17.042], [9.465, 2.785, 15.446], [7.187, 4.209, 18.155], [4.089, 4.338, 14.133], [0.76, 8.746, 12.234], [7.789, 7.828, 18.702], [0.969, 7.921, 10.964]]}, "structure_after_r2SCAN": {"cell_angstrom": [10.5, 10.5, 28.0], "elements": "Si Si Si Si O Si O O O O O O O O Si O Si O O O O Si Si O Si O Si Si O Si O Si O O Si O O Si Si O Si O O O Si O Si O O O O O O O O Si O O O Si O O O O O O Si O O O Si O O O O Hf Hf Hf O O Hf O Hf O Hf O O Hf O O Hf Hf O O Hf Hf O O Hf Hf O O O O Hf O O Hf O Hf O O Hf O O O O O O O Hf O O O O Hf Hf O O O O O Hf Hf O O O O O O O O Hf Hf O O Be Be Be Ca O O Ca O O Be Be O O Be", "tags": "1011010101001010100110011001000000101001000111001101111100101101010111101222222221111221111221211111112211122121212122121112112122111222121222221111111111111111", "positions_angstrom": [[4.901, 9.865, 11.975], [0.029, 0.477, 6.295], [5.238, 2.523, 12.222], [1.272, 0.971, 9.905], [0.359, 4.674, 5.656], [9.052, 2.268, 10.892], [9.82, 3.483, 7.678], [7.789, 1.235, 11.034], [0.684, 6.24, 7.866], [6.506, 9.46, 11.475], [0.181, 1.954, 5.644], [3.672, 9.9, 7.947], [10.172, 7.344, 10.244], [10.15, 7.222, 5.667], [4.547, 3.939, 9.6], [7.643, 7.976, 5.745], [10.327, 6.088, 9.226], [6.54, 6.491, 7.543], [8.519, 3.264, 5.375], [6.052, 0.025, 9.142], [9.028, 7.866, 13.533], [5.299, 6.483, 8.555], [2.772, 0.63, 7.346], [6.598, 2.924, 13.012], [7.151, -0.049, 10.338], [7.267, 3.893, 7.597], [9.726, 9.904, 8.816], [1.936, 5.229, 10.813], [4.418, 3.445, 8.046], [9.18, 8.419, 6.172], [9.658, 9.838, 5.496], [4.358, 3.107, 6.476], [4.987, 6.878, 5.464], [2.139, 1.494, 8.574], [1.69, 5.25, 13.853], [1.559, 10.446, 6.504], [0.497, 8.943, 15.077], [0.732, 6.16, 6.236], [6.57, 6.749, 5.955], [5.253, 8.001, 9.126], [3.713, 6.039, 6.127], [9.44, 8.628, 7.791], [3.912, 6.239, 7.731], [5.258, 2.899, 10.612], [4.707, 9.531, 9.148], [2.164, 6.8, 10.848], [8.556, 4.02, 8.552], [9.779, 0.637, 7.74], [5.039, 0.924, 12.332], [8.232, 7.001, 15.887], [2.232, 6.563, 5.734], [10.298, 1.715, 10.06], [5.456, 5.323, 9.653], [6.427, 7.448, 13.798], [8.348, 3.406, 10.004], [7.734, 7.896, 14.608], [7.074, 5.351, 5.304], [8.817, 5.601, 8.875], [9.546, 2.698, 12.371], [9.993, 3.36, 6.067], [0.549, 4.872, 10.034], [2.053, 1.16, 11.24], [3.708, 4.437, 5.779], [0.678, 9.934, 9.552], [3.584, 1.677, 6.387], [3.952, 3.255, 12.886], [7.146, 3.866, 5.973], [3.091, 4.319, 10.167], [4.036, 9.717, 10.597], [8.494, 9.656, 9.859], [0.197, 8.047, 13.784], [5.812, 2.971, 5.742], [0.764, 0.015, 18.958], [0.726, 6.13, 22.709], [7.729, 6.13, 22.702], [4.229, 10.011, 21.231], [5.978, 2.176, 22.332], [7.728, 10.013, 21.233], [5.978, 3.646, 20.939], [9.48, 6.175, 20.746], [9.477, 2.175, 22.338], [5.98, 7.652, 17.124], [4.232, 8.786, 17.315], [7.474, 2.224, 18.309], [0.719, 9.286, 17.036], [5.979, 6.174, 20.746], [9.479, 3.647, 20.948], [4.104, 3.806, 17.194], [4.435, 2.162, 18.365], [1.279, 3.959, 14.728], [8.366, 3.085, 13.946], [7.729, 4.761, 21.228], [7.724, 3.323, 22.759], [0.797, 5.369, 19.056], [0.728, 4.763, 21.234], [6.013, 6.284, 18.592], [4.139, -0.267, 19.093], [7.843, 4.83, 19.119], [0.309, 3.424, 16.528], [2.578, 1.104, 18.491], [3.277, 5.55, 14.177], [2.213, 2.783, 17.277], [2.475, 0.927, 20.749], [2.477, 8.899, 20.948], [9.303, 1.052, 18.637], [8.566, 4.905, 14.316], [7.612, 9.319, 15.313], [0.726, 10.013, 21.234], [5.98, 0.923, 20.748], [7.728, 8.852, 17.294], [2.474, 6.178, 20.75], [10.306, 2.637, 18.253], [4.228, 4.762, 21.23], [6.077, 4.523, 17.477], [4.23, 6.128, 22.704], [4.398, 8.978, 13.148], [9.477, 8.898, 20.942], [4.229, 3.321, 22.757], [5.894, -0.379, 17.161], [5.979, 8.896, 20.942], [5.948, 0.886, 18.649], [7.679, -0.327, 19.098], [2.583, -0.098, 16.943], [0.728, 0.881, 22.709], [10.012, 7.884, 17.8], [9.45, 6.166, 18.59], [2.478, 2.175, 22.334], [4.308, 7.48, 18.89], [7.727, 8.572, 22.759], [0.725, 8.573, 22.76], [9.671, 5.072, 16.81], [3.095, 5.591, 16.791], [2.592, 6.328, 18.659], [2.477, 7.426, 22.336], [4.229, 8.57, 22.758], [0.728, 3.323, 22.762], [4.618, 3.552, 15.387], [7.728, 0.88, 22.708], [4.115, 4.943, 19.104], [4.227, 0.879, 22.703], [2.478, 3.648, 20.945], [9.477, 0.926, 20.752], [5.978, 7.424, 22.332], [9.477, 7.424, 22.332], [2.2, 7.997, 17.636], [0.766, 6.53, 14.129], [4.991, 8.031, 14.157], [8.847, 5.641, 15.613], [3.481, 6.4, 15.514], [1.754, 2.351, 12.938], [4.069, 7.798, 15.446], [1.615, 4.661, 12.332], [8.211, 7.714, 11.426], [9.387, -0.172, 17.101], [9.522, 2.414, 15.426], [7.194, 3.747, 18.215], [4.096, 4.13, 14.138], [0.693, 8.542, 12.366], [7.75, 7.343, 18.789], [0.986, 7.765, 11.092]]}, "run_times": ["melt and quench of 2 cells with the learned potential PET-MAD, 64 runs (160 atoms): 3,147 to 11,234 s each on 4 vCPUs (AMD EPYC, Intel Xeon).", "r²SCAN relaxation, 128 runs (160 atoms): 100 to 1,109 s each on 16 vCPUs (AMD EPYC, Intel Xeon).", "HSE06 single point, 4 runs (160 atoms): 388 to 697 s each on 16 vCPUs (AMD EPYC, Intel Xeon)."]}